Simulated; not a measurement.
{"formula": "LuMnF5", "space_group": "C2/c", "property": "magnetic ground state among collinear orders", "method": {"name": "r²SCAN+U (U = 1.7 eV on Mn)", "program": "dft", "known_error": "On oxides and halides with a U in our tests, it told rightly whether a magnet has a net moment or is an antiferromagnet in 158 of 184, missed measured ordered moments by 0.3 μB on average, and gave an order to 10 of 11 that really have none. Its competing phases and elements may have used any of our builds. Put on one zero, their energies agreed within 0.13 meV per atom in nine of ten, but about one magnetic run in fifty ended in another state."}, "notes": ["The moments are spins alone, and a site's is that within a sphere whose radius is about 0.4 of its atom's shortest bond.", "In our tests on five chlorides and bromides, the gap in r²SCAN with a U was up to 1.5 eV too narrow. We have tested no fluoride, whose gap may be several eV too narrow."], "caution": "Some of these results are doubtful; see the notes after them.", "values": {"magnetic_order": "antiferromagnetic", "kind_of_order_is_decided_in_this_method": true, "net_moment_μB_per_formula_unit": 0.0, "site_moments_μB": {"Mn": [4.15, -4.15]}, "list_of_orders": [{"order": "the ground state's order (spins opposed in all of the Mn–Mn pairs at 4.04 Å, all at 5.44 Å and none at 5.64 Å)", "energy_meV_per_magnetic_atom": -1.6}, {"order": "spins opposed in all of the Mn–Mn pairs at 4.04 Å, none at 5.44 Å and all at 5.64 Å", "energy_meV_per_magnetic_atom": -1.6}, {"order": "spins opposed in all of the Mn–Mn pairs at 4.04 Å, half at 5.44 Å and half at 5.64 Å", "energy_meV_per_magnetic_atom": -1.4}, {"order": "spins opposed in half of the Mn–Mn pairs at 4.04 Å, half at 5.44 Å and none at 5.64 Å", "energy_meV_per_magnetic_atom": -0.8}, {"order": "parallel spins", "energy_meV_per_magnetic_atom": 0}]}, "structure": {"cell": {"a": 9.113, "b": 6.632, "c": 8.062, "beta": 116.55}, "sites": [["Lu", "4a", 0, 0, 0], ["Mn", "4e", 0, 0.4755, 0.25], ["F", "4e", 0, 0.1203, 0.25], ["F", "8f", 0.0289, 0.3073, 0.9502], ["F", "8f", 0.2546, 0.0522, 0.6432]], "relaxed_in": "r²SCAN+U (U = 1.7 eV on Mn)", "starting_structure": "a calculated one from the Open Quantum Materials Database"}, "ground_state": {"method": "r²SCAN+U", "program": "dft", "energy_above_hull_meV_per_atom": 108}, "notes_on_the_results": {"notes": ["By their coarse meshes of k-points, the list's energies can be several meV off.", "Spins are opposed in all of the Mn–Mn pairs at 4.04 Å and in all at 5.44 Å. The spins form alternating (001) layers, 3.6 Å apart.", "This is the lowest state found from 15 collinear starts. The list's distances and energies, per Mn, are from rougher runs with fewer k-points, on the structure relaxed from parallel spins. With the full k-points, and relaxed only where that promised a gain, this state lies 1.6 meV per Mn below parallel spins. Relaxing this order promised next to no gain, so its structure is the one to which the parallel start relaxed. The list leaves out further states, from −0.8 up."]}}